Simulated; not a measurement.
{"formula": "Mg2NiO3", "space_group": "Immm", "property": "band gap", "method": {"name": "HSE06, without phonons or spin–orbit coupling", "program": "dft", "known_error": "In our tests on 44 magnetic insulators of 3d metals, HSE06 missed the measured gap, mostly an edge of absorption, by 0.7 eV on average, and was usually too wide."}, "notes": ["Whether the gap is direct is judged in the zone of the magnetic cell, which is twice as large as the crystal's primitive cell and folds its bands.", "Excitations within a partly filled d shell can absorb light far below this gap.", "The remaining notes are on the crystal's structure and ground state.", "r²SCAN+U can choose the wrong magnetic order, or give one to a crystal that really has none."], "values": {"band_gap_eV": 5.25, "gap_type": "indirect", "least_direct_gap_eV": 5.33, "sizes_of_the_largest_moments_within_atomic_spheres_μB": {"Ni": 1.69}}, "structure": {"cell": {"a": 2.972, "b": 4.201, "c": 8.881}, "sites": [["Mg", "4i", 0, 0, 0.3348], ["Ni", "2a", 0, 0, 0], ["O", "2d", 0.5, 0, 0.5], ["O", "4j", 0.5, 0, 0.1683]], "relaxed_in": "r²SCAN+U (U = 2.4 eV on Ni)", "starting_structure": "a calculated one from the Open Quantum Materials Database"}, "ground_state": {"method": "r²SCAN+U", "program": "dft", "energy_above_hull_meV_per_atom": 3, "band_gap_eV": 4.0, "magnetic_order": "antiferromagnetic"}, "run_times": {"this_property": ["HSE06 single point with band energies (12 atoms, 54 k-points, bands at 5 k-points, spin-polarised): 82 s on 16 vCPUs (AMD EPYC)."]}}